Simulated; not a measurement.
{"formula": "PtSe2", "space_group": "Pbca", "property": "infrared spectrum", "method": {"name": "r²SCAN+rVV10, from the harmonic vibrations at Γ and the Born charges, with the response to a field in r²SCAN", "program": "dft", "known_error": "In our tests of r²SCAN on 200 measured infrared and Raman lines of 41 crystals, half of the frequencies were within 1.6% and nine in ten within 7%, soft ones worst, but no intensity was compared with a measurement."}, "notes": ["By symmetry, the optical modes are 3Ag + 3B1g + 3B2g + 3B3g, seen in Raman spectra alone; 5B1u + 5B2u + 5B3u, seen in infrared spectra alone; and 6Au, seen in neither.", "Only a few kinds of bond are examined in naming a mode's motion, so it may also stretch others.", "The lines are at their harmonic, transverse frequencies, and a negative one is imaginary. Stability away from Γ wasn't calculated. Intensities are areas, averaged over directions and for a mole of the formula as it's written. A relative one has the largest as 100, and is null where symmetry forbids the line. Brackets give the direction of the field that is absorbed. Only the main shares of the kinetic energy are given.", "The values leave out spin–orbit coupling."], "caution": "Some of these results are doubtful; see the notes after them.", "structure": {"cell": {"a": 5.708, "b": 5.856, "c": 8.227}, "sites": [["Pt", "4a", 0, 0, 0], ["Se", "8c", 0.1124, 0.1207, 0.4099]], "relaxed_in": "r²SCAN+rVV10", "starting_structure": "a calculated one from the Alexandria database"}, "values": {"infrared_active_lines": 15, "strongest_line_cm-1": 209, "its_intensity_km_per_mol": 20.1, "total_intensity_km_per_mol": 69.1, "highest_polar_longitudinal_frequency_cm-1": 246, "lines": [{"frequency_cm-1": -4, "symmetry": "B1u (∥ c)", "relative_intensity": 0, "raman_active": false, "kinetic_energy": "Pt 56%, Se 44%"}, {"frequency_cm-1": 18, "symmetry": "Au", "relative_intensity": null, "raman_active": false, "kinetic_energy": "Pt 56%, Se 44%"}, {"frequency_cm-1": 41, "symmetry": "B2u (∥ b)", "relative_intensity": 0, "raman_active": false, "kinetic_energy": "Pt 70%, Se 30%"}, {"frequency_cm-1": 74, "symmetry": "Au", "relative_intensity": null, "raman_active": false, "kinetic_energy": "Pt 96%"}, {"frequency_cm-1": 74, "symmetry": "B3u (∥ a)", "relative_intensity": 0, "raman_active": false, "kinetic_energy": "Pt 95%"}, {"frequency_cm-1": 106, "symmetry": "Au", "relative_intensity": null, "raman_active": false, "kinetic_energy": "Se 93%"}, {"frequency_cm-1": 110, "symmetry": "B3u (∥ a)", "relative_intensity": 17, "raman_active": false, "kinetic_energy": "Se 94%"}, {"frequency_cm-1": 120, "symmetry": "B1u (∥ c)", "relative_intensity": 6, "raman_active": false, "kinetic_energy": "Pt 77%, Se 23%"}, {"frequency_cm-1": 121, "symmetry": "B2u (∥ b)", "relative_intensity": 24, "raman_active": false, "kinetic_energy": "Pt 73%, Se 27%"}, {"frequency_cm-1": 128, "symmetry": "B3u (∥ a)", "relative_intensity": 19, "raman_active": false, "kinetic_energy": "Pt 79%, Se 21%"}, {"frequency_cm-1": 129, "symmetry": "Au", "relative_intensity": null, "raman_active": false, "kinetic_energy": "Pt 77%, Se 23%"}, {"frequency_cm-1": 134, "symmetry": "B1u (∥ c)", "relative_intensity": 3, "raman_active": false, "kinetic_energy": "Se 63%, Pt 37%"}, {"frequency_cm-1": 139, "symmetry": "B2u (∥ b)", "relative_intensity": 23, "raman_active": false, "kinetic_energy": "Se 74%, Pt 26%"}, {"frequency_cm-1": 163, "symmetry": "Ag", "relative_intensity": null, "raman_active": true, "kinetic_energy": "Se 100%"}, {"frequency_cm-1": 164, "symmetry": "B2g", "relative_intensity": null, "raman_active": true, "kinetic_energy": "Se 100%"}, {"frequency_cm-1": 165, "symmetry": "B1g", "relative_intensity": null, "raman_active": true, "kinetic_energy": "Se 100%"}, {"frequency_cm-1": 168, "symmetry": "B3g", "relative_intensity": null, "raman_active": true, "kinetic_energy": "Se 100%"}, {"frequency_cm-1": 209, "symmetry": "B3u (∥ a)", "relative_intensity": 100, "raman_active": false, "kinetic_energy": "Se 70%, Pt 30%", "motion": "stretches Pt–Se"}, {"frequency_cm-1": 209, "symmetry": "Au", "relative_intensity": null, "raman_active": false, "kinetic_energy": "Se 73%, Pt 27%", "motion": "stretches Pt–Se"}, {"frequency_cm-1": 215, "symmetry": "B2u (∥ b)", "relative_intensity": 49, "raman_active": false, "kinetic_energy": "Se 66%, Pt 34%", "motion": "stretches Pt–Se"}, {"frequency_cm-1": 216, "symmetry": "B1u (∥ c)", "relative_intensity": 0, "raman_active": false, "kinetic_energy": "Se 66%, Pt 34%", "motion": "stretches Pt–Se"}, {"frequency_cm-1": 222, "symmetry": "Ag", "relative_intensity": null, "raman_active": true, "kinetic_energy": "Se 100%", "motion": "stretches Pt–Se"}, {"frequency_cm-1": 223, "symmetry": "B3g", "relative_intensity": null, "raman_active": true, "kinetic_energy": "Se 100%", "motion": "stretches Pt–Se"}, {"frequency_cm-1": 235, "symmetry": "B2u (∥ b)", "relative_intensity": 77, "raman_active": false, "kinetic_energy": "Se 58%, Pt 42%", "motion": "stretches Pt–Se"}, {"frequency_cm-1": 237, "symmetry": "B1u (∥ c)", "relative_intensity": 0, "raman_active": false, "kinetic_energy": "Se 59%, Pt 41%", "motion": "stretches Pt–Se"}, {"frequency_cm-1": 245, "symmetry": "Au", "relative_intensity": null, "raman_active": false, "kinetic_energy": "Se 63%, Pt 37%", "motion": "stretches Pt–Se"}, {"frequency_cm-1": 246, "symmetry": "B3u (∥ a)", "relative_intensity": 24, "raman_active": false, "kinetic_energy": "Se 65%, Pt 35%", "motion": "stretches Pt–Se"}, {"frequency_cm-1": 246, "symmetry": "B2g", "relative_intensity": null, "raman_active": true, "kinetic_energy": "Se 100%", "motion": "stretches Pt–Se"}, {"frequency_cm-1": 246, "symmetry": "B1g", "relative_intensity": null, "raman_active": true, "kinetic_energy": "Se 100%", "motion": "stretches Pt–Se"}, {"frequency_cm-1": 247, "symmetry": "B3g", "relative_intensity": null, "raman_active": true, "kinetic_energy": "Se 100%", "motion": "stretches Se–Se"}, {"frequency_cm-1": 249, "symmetry": "Ag", "relative_intensity": null, "raman_active": true, "kinetic_energy": "Se 100%", "motion": "stretches Se–Se"}, {"frequency_cm-1": 266, "symmetry": "B2g", "relative_intensity": null, "raman_active": true, "kinetic_energy": "Se 100%", "motion": "stretches Se–Se"}, {"frequency_cm-1": 267, "symmetry": "B1g", "relative_intensity": null, "raman_active": true, "kinetic_energy": "Se 100%", "motion": "stretches Se–Se"}]}, "ground_state": {"method": "r²SCAN+rVV10", "program": "dft", "energy_above_hull_meV_per_atom": 133, "magnetic_order": "none"}, "notes_on_the_results": {"notes": ["The Born charges, as means over directions and each element's atoms, are −1.05 for Pt and 0.53 for Se. A line's dipole needn't follow from the mean Born charges, since their principal values run from −1.57 to −0.20 for Pt and from 0.06 to 1.32 for Se.", "The lowest vibration at Γ, at 4i cm⁻¹, is too near zero to tell whether the crystal would distort.", "The remaining notes are on the crystal's structure and ground state.", "The crystal lies 133 meV per atom above another structure of this formula, a measured one (COD 1539198) in space group P-3m1.", "At its size, the gap in r²SCAN+rVV10 is typically 20 to 40% too narrow, by our tests, and can be under half the real one."]}, "run_times": {"this_property": ["r²SCAN+rVV10 finite-difference Γ-point phonons with their ground state, 2 runs (12 atoms): 1.7 min (90 k-points) and 4.4 min (336 k-points) on 16 vCPUs (Intel Xeon).", "r²SCAN DFPT permittivity and Born charges with their ground state (12 atoms, 90 k-points, further k-points of its own for the field's response): 49 s on 16 vCPUs (Intel Xeon).", "Together these used 1.9 vCPU-hours."]}}